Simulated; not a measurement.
{"formula": "Ba2Br3Cl", "space_group": "P-4m2", "property": "band gap", "method": {"name": "HSE06, without phonons or spin–orbit coupling, but for the values that name the coupling", "program": "dft"}, "values": {"band_gap_eV": 5.89, "gap_type": "indirect", "valence_top_at": "M", "conduction_bottom_at": "Γ", "least_direct_gap_eV": 5.97, "least_direct_gap_at": "Γ", "band_gap_with_spin_orbit_eV": 5.84}, "structure": {"cell": {"a": 5.357, "c": 7.577}, "sites": [["Ba", "2g", 0, 0.5, 0.2562], ["Br", "1a", 0, 0, 0], ["Br", "1b", 0.5, 0.5, 0], ["Br", "1c", 0.5, 0.5, 0.5], ["Cl", "1d", 0, 0, 0.5]], "relaxed_in": "r²SCAN+rVV10", "starting_structure": "a calculated one from the Open Quantum Materials Database"}, "ground_state": {"method": "r²SCAN+rVV10", "program": "dft", "energy_above_hull_meV_per_atom": 49, "band_gap_eV": 5.19, "magnetic_order": "none"}, "notes_on_the_results": {"notes": ["The gap with spin–orbit coupling is HSE06's, less the 0.05 eV that the coupling takes from the gap in r²SCAN on this structure."], "on_the_method": {"known_error": "In our tests on ten ionic halides to which it gave 4 to 6 eV, HSE06 was 1.1 to 2.6 eV narrower than the measured band gap."}}, "run_times": {"this_property": ["HSE06 single point (6 atoms, 32 k-points): 12 s on 16 vCPUs (Intel Xeon).", "r²SCAN single point, 2 runs (6 atoms): 5 s (36 k-points) and 12 s (245 k-points) on 4 vCPUs (Intel Xeon).", "r²SCAN single point with band energies, 2 runs (6 atoms, 36 k-points): 6 s (bands at 6 k-points) and 9 s (bands at 40 k-points) on 4 vCPUs (Intel Xeon).", "r²SCAN+SOC single point with band energies (6 atoms, 36 k-points, with a search for the band edges over many further k-points): 23 s on 16 vCPUs (Intel Xeon).", "Together these used 11 vCPU-minutes.", "Of these, the runs added for a study of the band edges with spin–orbit coupling (methods run: r²SCAN, r²SCAN+SOC) used 8.3 vCPU-minutes.", "A calculation may also rest on runs that weren't added for it."]}}